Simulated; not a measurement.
{"material": "RuAl on AlGaAs₂(001)", "family": "semiconductors under one contact", "design": {"semiconductor": "AlGaAs2", "face": "(001)", "contact": "RuAl"}, "name": "RuAl on AlGaAs₂(001)", "semiconductor": "AlGaAs2", "semiconductor_face": "(001)", "contact": "RuAl", "contact_structure": "CsCl type", "contact_space_group": "Pm-3m", "spin": "none, so any magnetic order is left out", "terminating_element": null, "segregated_element": null, "method": "Periodic cells of alternating semiconductor and contact, each with two interfaces and its own orientation of the contact, which takes the strain. The learned potential PET-MAD chose each cell's endings and arrangement. Our DFT code then relaxed all but the semiconductor's middle in r²SCAN (PAW, 480 eV). A barrier joins r²SCAN's Fermi level to the bulk's HSE06 band edges through the electrostatic potential in that middle, with spin–orbit coupling in the valence edge. It and the interface energy are means of the cell's two interfaces. The interface energy is against the bulk semiconductor and the strained contact, whose strain energy is the learned potential's, at the chemical potentials given, which are in the middle of any range that is left free, and against the pure element for any added atoms. That with no reservoir has each cell at the potentials that favour it least, of those that the two crystals allow with the difference between the two mixed elements held as given. A relaxation has settled once its forces are under 0.12 eV/Å and the next step promises under 0.03 eV, or once they are under 0.35 eV/Å and two steps have gained under 0.03 eV.", "check_against_measurements": {"summary": "The calculated electron barriers were compared with 84 published values, for cleanly laid metals and a few silicides on 16 semiconductors, and their difference between two semiconductors under one contact was 0.42 eV off (root mean square), or 0.38 eV without two partly finished cases. Diamond, SiC, GaN and ZnO were then set aside, as their barriers had been 0.6 to 1.2 eV off in separate checks of changing the contact, and on the other eleven it was 0.30 eV off, against 0.58 eV for predicting none, with barriers that were 0.16 eV too low on average, and nearly 0.4 eV on ZnS, ZnTe and CdTe. The difference between two contacts on one III–V crystal was worse than predicting none, and so was that between two nitrides or other such compounds on Si or Ge. On Ge, counting a later comparison, six of the seven contacts that were calculated under 0.35 eV measure 0.49 to 0.60. The ordered alloys, InAs, GaSb, AlSb, AlP, BP, BAs, BeTe, CdSe, the polar faces of CdS, compound contacts on any of these but Si and Ge, hole barriers, interface energies and the effect of changing the face are unchecked.", "properties": {"electron barrier": {"bar": "missed, with an error in a change of 0.42 eV, against a bar of 0.40 and 1.50 for predicting no change, once two partly finished cases are counted", "least_change_taken_as_resolved": "0.45 eV"}}, "failed": {"a barrier's change between two contacts on one III–V crystal": "an error in a change of 0.22 eV, against a bar of 0.40 and 0.17 for predicting no change", "a barrier's change between two nitrides or other such compounds on Si or Ge": "an error in a change of 0.36 eV, against a bar of 0.40 and 0.26 for predicting no change"}}, "notes": ["arsenic's chemical potential is against its layers as r²SCAN relaxed them, which lie much further apart than in grey arsenic", "every interface is clean and at 0 K; the search lets the outer 3 to 4 Å of each crystal mix, which for a reactive metal can take up most or all of the contact, as that may be only 11 Å thick", "the search is short and can miss the lowest arrangement, and the barriers have no image lowering or band bending", "the k-mesh is shifted to leave out the zone's centre, so states at a band's very edge aren't sampled; a negative barrier means that the Fermi level lies in the band, and its size is rough", "VASP supplied the band edges' small steps from the k-mesh to the true extrema, and the spin–orbit shift", "the two mixed elements' chemical potentials differ as the energies of formation of AlAs and GaAs do, or as nearly as the contact allows", "AlGaAs₂ is an ordered crystal, which stands for the alloy with equal parts", "a parent compound's calculated gap is 0.2 to 0.4 eV too narrow, so this crystal's is probably narrower than the real alloy's"], "caution": "Some of these results are doubtful; see the notes after them.", "electron_barrier_eV": 1.08, "hole_barrier_eV": 0.66, "hse06_band_gap_eV": 1.74, "interface_energy_J_per_m2": 1.05, "interface_energy_with_no_reservoir_J_per_m2": 1.25, "values_are": "means over the cells", "cells_without_a_result": 0, "barrier_standard_error_eV": 0.1, "barrier_standard_error_is": "from the 0.14 eV by which such a contact's cells usually scatter", "chemical_potentials_against_the_elements_eV": {"Al": -0.79, "Ga": -0.45, "As": -0.45, "Ru": -0.63}, "cells": [{"contact_face": "(110)", "contact_strains_percent": [1.0, -4.8], "area_angstrom2": 96.7, "formula": "Al79As53Ga25Ru56", "electron_barrier_eV": 1.07, "hole_barrier_eV": 0.67, "interface_energy_J_per_m2": 0.85, "rough_electron_barriers_at_the_semiconductors_upper_and_lower_faces_from_the_field_in_its_middle_eV": [0.95, 1.2], "k_mesh": [4, 2, 1], "largest_force_eV_per_angstrom": 0.072, "relaxation_settled": true, "thickest_mixed_layer_angstrom": 0.5, "contact_atoms": 111, "contact_atoms_over_3.6_angstrom_from_the_semiconductors": 76, "structure_from_the_learned_potential": {"lattice_angstrom": [[8.029, 0.0, 0.0], [0.0, 12.044, 0.0], [4.005, 2.023, 38.737]], "species": ["Al", "Al", "Al", "Al", "Ru", "Al", "Al", "Ru", "Ru", "Ru", "Ru", "Ru", "Al", "Al", "Ru", "Ru", "Al", "Al", "Al", "As", "Al", "Al", "Al", "Ru", "Ru", "Al", "Ru", "Ru", "Ru", "Ru", "Ru", "Ru", "As", "As", "Ga", "Al", "Al", "Al", "Al", "Al", "Al", "As", "As", "As", "As", "As", "As", "Ga", "Ga", "Ga", "Ga", "Ga", "Ga", "As", "As", "As", "As", "As", "As", "Al", "Al", "Al", "Al", "Al", "Al", "As", "As", "As", "As", "As", "As", "Ga", "Ga", "Ga", "Ga", "Ga", "Ga", "As", "As", "As", "As", "As", "As", "Al", "Al", "Al", "Al", "Al", "Al", "As", "As", "As", "As", "As", "As", "Ga", "Ga", "Ga", "Ga", "Ga", "Ga", "As", "As", "As", "As", "As", "As", "Al", "Al", "Al", "Al", "Al", "Al", "As", "As", "As", "As", "As", "As", "Ga", "Ga", "Ga", "Ga", "Ga", "Ga", "As", "As", "As", "As", "As", "As", "As", "As", "Ru", "Ru", "Ru", "Ru", "Ru", "Ru", "Ru", "Ru", "Al", "Al", "Al", "Al", "Al", "Al", "Al", "Al", "Ru", "Ru", "Ru", "Ru", "Al", "Al", "Ru", "Ru", "Ru", "Ru", "Al", "Al", "Al", "Al", "Al", "Al", "Ru", "Al", "Ru", "Al", "Ru", "Al", "Ru", "Al", "Ru", "Al", "Ru", "Al", "Ru", "Al", "Ru", "Al", "Ru", "Al", "Ru", "Al", "Ru", "Al", "Ru", "Al", "Ru", "Al", "Ru", "Al", "Ru", "Al", "Ru", "Al", "Ru", "Al", "Ru", "Al", "Ru", "Al", "Ru", "Al", "Ru", "Al", "Ru", "Al", "Ru", "Al", "Ru", "Al"], "cartesian_positions_angstrom": [[1.984, 4.971, -14.518], [6.046, 4.97, -14.518], [2.014, 7.999, -14.501], [6.016, 7.999, -14.501], [8.03, 9.503, -14.492], [6.025, 11.043, -14.453], [2.006, 11.043, -14.453], [4.016, 9.534, -14.464], [4.015, 6.465, -14.443], [8.03, 6.482, -14.439], [8.03, 3.488, -14.403], [8.03, 0.5, -14.379], [2.013, 1.985, -14.359], [6.017, 1.984, -14.358], [4.015, 0.49, -14.363], [4.014, 3.488, -14.352], [8.029, 10.913, -12.474], [4.014, 8.053, -12.456], [8.03, 7.992, -12.452], [4.013, 5.034, -12.426], [8.029, 2.118, -12.353], [4.014, 11.044, -12.33], [8.029, 4.975, -12.337], [2.016, 9.475, -12.274], [6.013, 9.475, -12.273], [4.014, 1.86, -12.25], [2.049, 6.493, -12.271], [5.978, 6.493, -12.27], [2.102, 3.564, -12.063], [5.924, 3.565, -12.064], [1.913, 0.44, -11.932], [6.114, 0.441, -11.931], [6.049, 7.976, -10.419], [1.982, 7.977, -10.419], [8.027, 0.373, -10.281], [5.918, 10.685, -10.06], [2.105, 10.684, -10.06], [1.976, 5.191, -10.053], [6.04, 5.19, -10.053], [2.083, 2.158, -10.005], [5.936, 2.157, -10.006], [4.009, 5.809, -8.633], [8.022, 5.838, -8.608], [8.028, 10.249, -8.583], [4.013, 10.191, -8.531], [4.01, 2.014, -8.443], [-0.003, 2.074, -8.42], [4.017, 7.98, -7.279], [0.002, 7.983, -7.237], [4.014, 3.997, -7.049], [4.018, 0.036, -7.031], [0.005, 0.049, -7.002], [-0.002, 4.097, -6.963], [6.019, 0.009, -5.617], [6.005, 4.01, -5.614], [6.013, 8.024, -5.768], [2.018, 0.009, -5.616], [2.024, 4.009, -5.615], [2.021, 8.024, -5.769], [6.022, 10.037, -4.256], [6.022, 2.007, -4.256], [6.022, 6.022, -4.256], [2.007, 10.037, -4.256], [2.007, 2.007, -4.256], [2.007, 6.022, -4.256], [0.0, 10.037, -2.844], [0.0, 2.007, -2.844], [0.0, 6.022, -2.844], [4.015, 10.037, -2.844], [4.015, 2.007, -2.844], [4.015, 6.022, -2.844], [0.0, 0.0, -1.422], [8.029, 4.015, -1.422], [8.029, 8.029, -1.422], [4.015, 12.044, -1.422], [4.015, 4.015, -1.422], [4.015, 8.029, -1.422], [6.022, 0.0, 0.0], [6.022, 4.015, 0.0], [6.022, 8.029, 0.0], [2.007, 0.0, 0.0], [2.007, 4.015, 0.0], [2.007, 8.029, 0.0], [6.022, 10.037, 1.411], [6.022, 2.007, 1.411], [6.022, 6.022, 1.411], [2.007, 10.037, 1.411], [2.007, 2.007, 1.411], [2.007, 6.022, 1.411], [0.0, 10.037, 2.822], [0.0, 2.007, 2.822], [0.0, 6.022, 2.822], [4.015, 10.037, 2.822], [4.015, 2.007, 2.822], [4.015, 6.022, 2.822], [0.0, 0.0, 4.245], [8.029, 4.015, 4.245], [8.029, 8.029, 4.245], [4.015, 12.044, 4.245], [4.015, 4.015, 4.245], [4.015, 8.029, 4.245], [6.032, -0.044, 5.698], [6.024, 4.011, 5.63], [6.031, 8.066, 5.698], [1.999, -0.043, 5.697], [2.006, 4.011, 5.63], [1.999, 8.066, 5.698], [6.028, 6.016, 7.018], [2.003, 2.006, 7.018], [6.026, 2.005, 7.018], [2.006, 6.016, 7.017], [6.046, 10.033, 7.216], [1.983, 10.033, 7.214], [4.014, 2.052, 8.395], [4.016, 5.96, 8.395], [8.028, 2.034, 8.414], [8.031, 5.978, 8.413], [4.013, 10.03, 8.61], [8.03, 10.029, 8.783], [8.028, 4.005, 9.864], [4.013, 4.006, 9.864], [4.014, 0.189, 9.97], [4.014, 7.823, 9.969], [8.029, 0.204, 10.029], [8.028, 7.806, 10.029], [6.021, 4.004, 11.374], [2.006, 4.004, 11.374], [2.005, 0.77, 11.482], [6.022, 0.769, 11.483], [2.005, 7.238, 11.483], [6.022, 7.238, 11.484], [5.388, 10.025, 11.731], [2.626, 10.026, 11.735], [2.006, 2.477, 13.28], [6.009, 2.476, 13.28], [6.009, 5.532, 13.281], [2.005, 5.532, 13.281], [1.975, 11.532, 13.556], [6.039, 11.532, 13.556], [1.975, 8.522, 13.557], [6.039, 8.522, 13.557], [8.023, 4.005, 13.631], [4.008, 4.006, 13.64], [8.023, 1.005, 13.706], [8.023, 7.006, 13.706], [4.008, 0.976, 13.723], [4.008, 7.035, 13.723], [8.023, 10.028, 13.761], [4.008, 10.028, 13.87], [4.009, 2.511, 15.688], [4.009, 5.5, 15.688], [8.024, 2.515, 15.686], [8.024, 5.496, 15.686], [2.003, 4.005, 15.705], [6.014, 4.005, 15.705], [8.024, 8.508, 15.782], [8.024, 11.546, 15.782], [4.009, 8.506, 15.794], [4.009, 11.548, 15.794], [1.999, 7.003, 15.772], [6.018, 1.007, 15.772], [1.999, 1.007, 15.773], [6.018, 7.003, 15.771], [1.994, 10.028, 15.831], [6.023, 10.028, 15.832], [6.014, 8.512, 17.916], [8.022, 6.995, 17.888], [2.002, 8.512, 17.916], [4.008, 6.989, 17.895], [6.014, 11.544, 17.918], [8.022, 10.027, 17.907], [2.002, 11.544, 17.918], [4.008, 10.028, 17.915], [6.016, 2.51, 17.866], [8.023, 1.017, 17.886], [2.0, 2.51, 17.866], [4.008, 1.022, 17.896], [6.016, 5.501, 17.865], [8.022, 4.005, 17.866], [1.999, 5.501, 17.865], [4.008, 4.005, 17.867], [4.007, 8.512, 20.029], [6.015, 6.99, 20.025], [8.022, 8.512, 20.027], [1.999, 6.99, 20.025], [4.007, 11.545, 20.032], [6.015, 10.028, 20.026], [8.022, 11.546, 20.025], [2.0, 10.028, 20.026], [4.007, 2.511, 20.027], [6.014, 1.022, 20.029], [8.022, 2.509, 20.025], [2.0, 1.023, 20.029], [4.007, 5.499, 20.026], [6.015, 4.002, 20.02], [8.022, 5.5, 20.022], [1.999, 4.002, 20.02], [1.991, 8.516, 22.142], [4.007, 7.003, 22.146], [6.023, 8.516, 22.142], [8.021, 6.986, 22.161], [2.002, 11.544, 22.14], [4.007, 10.013, 22.142], [6.012, 11.544, 22.141], [8.021, 10.041, 22.14], [1.995, 2.513, 22.192], [4.006, 1.025, 22.162], [6.018, 2.513, 22.191], [8.021, 1.016, 22.161], [1.997, 5.491, 22.176], [4.006, 4.001, 22.18], [6.016, 5.491, 22.176], [8.021, 4.0, 22.177]]}, "structure_relaxed_in_r2scan": {"lattice_angstrom": [[8.029, 0.0, 0.0], [0.0, 12.044, 0.0], [4.007, 2.022, 38.739]], "species": ["Al", "Al", "Al", "Al", "Ru", "Al", "Al", "Ru", "Ru", "Ru", "Ru", "Ru", "Al", "Al", "Ru", "Ru", "Al", "Al", "Al", "As", "Al", "Al", "Al", "Ru", "Ru", "Al", "Ru", "Ru", "Ru", "Ru", "Ru", "Ru", "As", "As", "Ga", "Al", "Al", "Al", "Al", "Al", "Al", "As", "As", "As", "As", "As", "As", "Ga", "Ga", "Ga", "Ga", "Ga", "Ga", "As", "As", "As", "As", "As", "As", "Al", "Al", "Al", "Al", "Al", "Al", "As", "As", "As", "As", "As", "As", "Ga", "Ga", "Ga", "Ga", "Ga", "Ga", "As", "As", "As", "As", "As", "As", "Al", "Al", "Al", "Al", "Al", "Al", "As", "As", "As", "As", "As", "As", "Ga", "Ga", "Ga", "Ga", "Ga", "Ga", "As", "As", "As", "As", "As", "As", "Al", "Al", "Al", "Al", "Al", "Al", "As", "As", "As", "As", "As", "As", "Ga", "Ga", "Ga", "Ga", "Ga", "Ga", "As", "As", "As", "As", "As", "As", "As", "As", "Ru", "Ru", "Ru", "Ru", "Ru", "Ru", "Ru", "Ru", "Al", "Al", "Al", "Al", "Al", "Al", "Al", "Al", "Ru", "Ru", "Ru", "Ru", "Al", "Al", "Ru", "Ru", "Ru", "Ru", "Al", "Al", "Al", "Al", "Al", "Al", "Ru", "Al", "Ru", "Al", "Ru", "Al", "Ru", "Al", "Ru", "Al", "Ru", "Al", "Ru", "Al", "Ru", "Al", "Ru", "Al", "Ru", "Al", "Ru", "Al", "Ru", "Al", "Ru", "Al", "Ru", "Al", "Ru", "Al", "Ru", "Al", "Ru", "Al", "Ru", "Al", "Ru", "Al", "Ru", "Al", "Ru", "Al", "Ru", "Al", "Ru", "Al", "Ru", "Al"], "cartesian_positions_angstrom": [[1.983, 4.97, -14.512], [6.046, 4.97, -14.512], [2.012, 8.001, -14.499], [6.016, 8.001, -14.499], [8.029, 9.507, -14.529], [6.023, 11.049, -14.435], [2.006, 11.048, -14.435], [4.014, 9.536, -14.495], [4.014, 6.468, -14.479], [8.029, 6.48, -14.458], [8.029, 3.49, -14.412], [8.029, 0.506, -14.39], [2.014, 1.984, -14.331], [6.015, 1.984, -14.331], [4.014, 0.486, -14.368], [4.014, 3.482, -14.358], [8.029, 10.909, -12.5], [4.014, 8.059, -12.464], [8.029, 7.995, -12.45], [4.014, 5.039, -12.446], [8.029, 2.126, -12.357], [4.014, 11.044, -12.335], [8.029, 4.971, -12.338], [2.016, 9.483, -12.306], [6.012, 9.484, -12.306], [4.014, 1.853, -12.252], [2.051, 6.486, -12.307], [5.977, 6.486, -12.307], [2.098, 3.569, -12.07], [5.93, 3.569, -12.071], [1.915, 0.434, -11.947], [6.114, 0.434, -11.947], [6.049, 7.975, -10.453], [1.981, 7.975, -10.453], [8.029, 0.361, -10.294], [5.928, 10.658, -10.074], [2.101, 10.658, -10.074], [1.981, 5.225, -10.058], [6.044, 5.225, -10.059], [2.085, 2.156, -10.023], [5.942, 2.156, -10.024], [4.013, 5.823, -8.63], [8.027, 5.847, -8.603], [8.029, 10.232, -8.586], [4.014, 10.175, -8.54], [4.014, 2.001, -8.458], [-0.001, 2.083, -8.43], [4.015, 7.977, -7.275], [0.0, 7.97, -7.225], [4.014, 3.99, -7.057], [4.015, 0.022, -7.033], [0.001, 0.047, -7.005], [-0.001, 4.099, -6.959], [6.016, 0.01, -5.625], [6.001, 4.007, -5.622], [6.012, 8.025, -5.764], [2.015, 0.01, -5.625], [2.028, 4.007, -5.622], [2.018, 8.025, -5.764], [6.022, 10.037, -4.256], [6.022, 2.007, -4.256], [6.022, 6.022, -4.256], [2.007, 10.037, -4.256], [2.007, 2.007, -4.256], [2.007, 6.022, -4.256], [0.0, 10.037, -2.844], [0.0, 2.007, -2.844], [0.0, 6.022, -2.844], [4.015, 10.037, -2.844], [4.015, 2.007, -2.844], [4.015, 6.022, -2.844], [0.0, 0.0, -1.422], [8.029, 4.015, -1.422], [8.029, 8.029, -1.422], [4.015, 12.044, -1.422], [4.015, 4.015, -1.422], [4.015, 8.029, -1.422], [6.022, 0.0, 0.0], [6.022, 4.015, 0.0], [6.022, 8.029, 0.0], [2.007, 0.0, 0.0], [2.007, 4.015, 0.0], [2.007, 8.029, 0.0], [6.022, 10.037, 1.411], [6.022, 2.007, 1.411], [6.022, 6.022, 1.411], [2.007, 10.037, 1.411], [2.007, 2.007, 1.411], [2.007, 6.022, 1.411], [0.0, 10.037, 2.822], [0.0, 2.007, 2.822], [0.0, 6.022, 2.822], [4.015, 10.037, 2.822], [4.015, 2.007, 2.822], [4.015, 6.022, 2.822], [0.0, 0.0, 4.245], [8.029, 4.015, 4.245], [8.029, 8.029, 4.245], [4.015, 12.044, 4.245], [4.015, 4.015, 4.245], [4.015, 8.029, 4.245], [6.03, -0.039, 5.687], [6.024, 4.011, 5.627], [6.03, 8.062, 5.688], [1.999, -0.039, 5.687], [2.005, 4.011, 5.627], [1.999, 8.062, 5.688], [6.027, 6.014, 7.022], [1.999, 2.008, 7.022], [6.026, 2.008, 7.022], [1.999, 6.014, 7.021], [6.042, 10.033, 7.199], [1.984, 10.033, 7.198], [4.012, 2.054, 8.405], [4.013, 5.962, 8.404], [8.027, 2.033, 8.427], [8.028, 5.984, 8.426], [4.012, 10.031, 8.608], [8.027, 10.03, 8.759], [8.025, 4.008, 9.88], [4.011, 4.007, 9.885], [4.011, 0.179, 9.963], [4.011, 7.836, 9.96], [8.025, 0.187, 10.036], [8.025, 7.828, 10.036], [6.019, 4.006, 11.372], [2.001, 4.006, 11.372], [2.002, 0.757, 11.474], [6.017, 0.757, 11.473], [2.004, 7.256, 11.473], [6.015, 7.256, 11.472], [5.395, 10.029, 11.73], [2.623, 10.029, 11.73], [2.011, 2.475, 13.284], [6.006, 2.475, 13.283], [6.006, 5.539, 13.283], [2.011, 5.539, 13.283], [1.966, 11.538, 13.565], [6.051, 11.539, 13.565], [1.963, 8.521, 13.562], [6.054, 8.52, 13.561], [8.023, 4.006, 13.662], [4.008, 4.005, 13.671], [8.023, 1.027, 13.73], [8.023, 6.984, 13.729], [4.008, 0.959, 13.748], [4.008, 7.056, 13.743], [8.023, 10.033, 13.8], [4.008, 10.029, 13.881], [4.008, 2.508, 15.699], [4.008, 5.506, 15.696], [8.022, 2.522, 15.704], [8.022, 5.491, 15.704], [2.004, 4.006, 15.694], [6.012, 4.006, 15.694], [8.023, 8.503, 15.805], [8.023, 11.555, 15.813], [4.008, 8.507, 15.821], [4.008, 11.55, 15.827], [1.997, 7.002, 15.759], [6.019, 1.011, 15.762], [1.997, 1.011, 15.763], [6.019, 7.002, 15.759], [1.99, 10.029, 15.826], [6.026, 10.029, 15.826], [6.011, 8.51, 17.922], [8.022, 6.984, 17.893], [2.003, 8.51, 17.922], [4.007, 6.977, 17.904], [6.013, 11.548, 17.929], [8.022, 10.024, 17.914], [2.002, 11.548, 17.929], [4.007, 10.028, 17.927], [6.013, 2.513, 17.856], [8.022, 1.036, 17.894], [2.002, 2.513, 17.856], [4.008, 1.035, 17.909], [6.015, 5.5, 17.856], [8.022, 4.004, 17.876], [2.0, 5.5, 17.856], [4.007, 4.008, 17.869], [4.007, 8.511, 20.024], [6.013, 6.979, 20.028], [8.022, 8.506, 20.02], [2.001, 6.979, 20.028], [4.007, 11.546, 20.031], [6.017, 10.026, 20.031], [8.022, 11.55, 20.017], [1.998, 10.026, 20.031], [4.007, 2.52, 20.028], [6.012, 1.039, 20.034], [8.022, 2.513, 20.028], [2.002, 1.039, 20.034], [4.007, 5.494, 20.025], [6.016, 4.003, 20.02], [8.022, 5.499, 20.024], [1.998, 4.003, 20.021], [1.993, 8.511, 22.135], [4.007, 6.995, 22.143], [6.021, 8.511, 22.135], [8.021, 6.981, 22.158], [2.008, 11.549, 22.138], [4.007, 10.004, 22.136], [6.005, 11.549, 22.138], [8.022, 10.042, 22.132], [1.992, 2.518, 22.206], [4.007, 1.044, 22.153], [6.021, 2.518, 22.205], [8.021, 1.02, 22.154], [1.996, 5.488, 22.187], [4.007, 4.002, 22.184], [6.017, 5.488, 22.187], [8.021, 4.002, 22.186]]}}, {"contact_face": "(100)", "contact_strains_percent": [0.3, 0.3], "area_angstrom2": 80.6, "formula": "Al60As40Ga21Ru36", "electron_barrier_eV": 1.09, "hole_barrier_eV": 0.65, "interface_energy_J_per_m2": 1.26, "rough_electron_barriers_at_the_semiconductors_upper_and_lower_faces_from_the_field_in_its_middle_eV": [1.03, 1.14], "k_mesh": [4, 4, 1], "largest_force_eV_per_angstrom": 0.094, "relaxation_settled": true, "thickest_mixed_layer_angstrom": 0.0, "contact_atoms": 76, "contact_atoms_over_3.6_angstrom_from_the_semiconductors": 47, "structure_from_the_learned_potential": {"lattice_angstrom": [[4.015, 8.029, 0.0], [-8.029, 4.015, 0.0], [-4.529, -0.001, 35.927]], "species": ["Al", "Al", "Al", "Al", "Al", "Al", "Al", "Al", "Al", "Ru", "Ru", "Ru", "Ru", "Ru", "Ru", "Ru", "Ru", "Ru", "Al", "Al", "Al", "Al", "Al", "Al", "Al", "Al", "Al", "Ga", "As", "As", "As", "As", "As", "Ga", "Ga", "Ga", "Ga", "Ga", "As", "As", "As", "As", "As", "Al", "Al", "Al", "Al", "Al", "As", "As", "As", "As", "As", "Ga", "Ga", "Ga", "Ga", "Ga", "As", "As", "As", "As", "As", "Al", "Al", "Al", "Al", "Al", "As", "As", "As", "As", "As", "Ga", "Ga", "Ga", "Ga", "Ga", "As", "As", "As", "As", "As", "Al", "Al", "Al", "Al", "Al", "As", "As", "As", "As", "As", "Ga", "Ga", "Ga", "Ga", "Ga", "As", "As", "As", "As", "As", "Al", "Al", "Al", "Al", "Al", "Al", "Al", "Al", "Al", "Ru", "Ru", "Ru", "Ru", "Ru", "Ru", "Ru", "Ru", "Ru", "Al", "Al", "Al", "Al", "Al", "Al", "Al", "Al", "Al", "Ru", "Ru", "Ru", "Ru", "Ru", "Ru", "Ru", "Ru", "Ru", "Al", "Al", "Al", "Al", "Al", "Al", "Al", "Al", "Al", "Ru", "Ru", "Ru", "Ru", "Ru", "Ru", "Ru", "Ru", "Ru"], "cartesian_positions_angstrom": [[-4.017, 12.039, -13.681], [-6.683, 6.668, -13.651], [2.665, 5.366, -13.65], [1.321, 9.37, -13.635], [-1.324, 10.693, -13.634], [-2.669, 8.003, -13.619], [-1.348, 4.031, -13.62], [-0.011, 6.672, -13.61], [-4.008, 5.362, -13.609], [-0.674, 1.975, -12.155], [-3.347, 10.056, -12.151], [-4.71, 7.388, -12.136], [0.688, 4.645, -12.136], [2.02, 7.398, -12.109], [-6.042, 4.635, -12.107], [-0.674, 8.684, -12.098], [-3.346, 3.35, -12.1], [-2.01, 6.015, -11.9], [-2.742, 8.133, -10.808], [-1.28, 3.896, -10.804], [4.011, 8.025, -10.79], [0.14, 6.661, -10.749], [-4.162, 5.376, -10.748], [-6.663, 6.651, -10.74], [2.638, 5.382, -10.739], [-2.693, 1.366, -10.685], [-1.329, 10.667, -10.684], [-2.005, 6.014, -9.266], [-3.869, 9.892, -8.817], [-0.15, 2.156, -8.81], [-0.004, 10.035, -8.609], [-4.2, 5.945, -8.311], [0.192, 6.101, -8.309], [4.015, 8.032, -7.293], [-4.03, 8.088, -7.081], [0.019, 3.96, -7.079], [-3.976, 3.901, -7.033], [-0.037, 8.144, -7.031], [-6.061, 3.993, -5.717], [2.01, 4.015, -5.655], [2.05, 8.051, -5.717], [-1.975, 4.003, -5.639], [-2.037, 8.041, -5.638], [-2.007, 10.037, -4.256], [-6.022, 6.022, -4.256], [2.007, 6.022, -4.256], [-2.007, 2.007, -4.256], [-2.007, 6.022, -4.256], [0.0, 10.037, -2.844], [-4.015, 6.022, -2.844], [-4.015, 10.037, -2.844], [0.0, 2.007, -2.844], [0.0, 6.022, -2.844], [-4.015, 4.015, -1.422], [-4.015, 8.029, -1.422], [0.0, 0.0, -1.422], [0.0, 4.015, -1.422], [0.0, 8.029, -1.422], [-6.022, 4.015, 0.0], [2.007, 4.015, 0.0], [2.007, 8.029, 0.0], [-2.007, 4.015, 0.0], [-2.007, 8.029, 0.0], [-2.007, 10.037, 1.411], [-6.022, 6.022, 1.411], [2.007, 6.022, 1.411], [-2.007, 2.007, 1.411], [-2.007, 6.022, 1.411], [0.0, 10.037, 2.822], [-4.015, 6.022, 2.822], [-4.015, 10.037, 2.822], [0.0, 2.007, 2.822], [0.0, 6.022, 2.822], [-4.015, 4.015, 4.245], [-4.015, 8.029, 4.245], [0.0, 0.0, 4.245], [0.0, 4.015, 4.245], [0.0, 8.029, 4.245], [-6.027, 3.988, 5.68], [1.997, 4.046, 5.68], [1.991, 7.991, 5.688], [-1.999, 4.028, 5.664], [-1.984, 8.032, 5.676], [-6.034, 6.029, 7.024], [-2.087, 2.002, 7.023], [-1.88, 6.031, 7.08], [-2.025, 10.015, 7.116], [1.975, 6.011, 7.169], [-3.95, 6.034, 8.326], [-0.071, 1.973, 8.366], [-4.037, 2.03, 8.538], [-4.026, 9.976, 8.573], [0.02, 6.023, 8.715], [-3.971, 4.133, 9.819], [3.974, 8.05, 9.849], [-3.995, 7.875, 9.902], [-0.132, 3.835, 9.948], [0.033, 8.156, 10.115], [-6.022, 4.609, 11.092], [-6.004, 7.124, 11.25], [-2.134, 3.944, 11.421], [2.151, 8.114, 11.501], [-2.125, 8.211, 11.51], [-1.847, 5.344, 13.453], [-3.122, 2.725, 13.486], [2.174, 6.662, 13.488], [-3.134, 9.42, 13.498], [-5.882, 4.039, 13.51], [-0.561, 1.284, 13.533], [0.907, 3.962, 13.533], [-0.532, 7.994, 13.542], [-4.64, 6.708, 13.561], [0.157, 5.992, 14.81], [-2.547, 7.348, 14.828], [-1.134, 10.053, 14.843], [-3.862, 4.705, 14.86], [-5.161, 8.723, 14.881], [-3.851, 11.366, 14.885], [-1.146, 3.327, 14.882], [1.468, 8.696, 14.878], [-6.575, 5.997, 14.95], [-1.845, 5.354, 16.375], [-0.527, 8.01, 16.38], [-3.162, 9.367, 16.392], [2.152, 6.687, 16.396], [-3.182, 2.685, 16.391], [-5.857, 3.995, 16.408], [-4.532, 6.693, 16.406], [0.842, 4.029, 16.41], [-0.536, 1.318, 16.42], [-1.176, 10.027, 17.859], [1.485, 8.692, 17.858], [-3.86, 11.367, 17.87], [-2.521, 7.354, 17.844], [0.152, 6.019, 17.853], [-5.19, 8.697, 17.87], [-3.854, 4.681, 17.855], [-1.182, 3.344, 17.859], [-6.536, 6.017, 17.88], [-5.867, 4.011, 19.346], [-3.189, 2.672, 19.344], [-0.514, 1.334, 19.349], [-3.189, 9.363, 19.347], [-0.519, 8.021, 19.345], [2.162, 6.683, 19.347], [-4.531, 6.685, 19.347], [-1.852, 5.351, 19.342], [0.827, 4.01, 19.346], [-1.188, 10.038, 20.824], [1.5, 8.69, 20.824], [-3.858, 11.376, 20.84], [-2.531, 7.356, 20.821], [0.158, 6.01, 20.826], [-5.201, 8.686, 20.84], [-3.866, 4.678, 20.825], [-1.178, 3.342, 20.825], [-6.537, 6.016, 20.864]]}, "structure_relaxed_in_r2scan": {"lattice_angstrom": [[4.015, 8.029, 0.0], [-8.029, 4.015, 0.0], [-4.527, 0.003, 35.998]], "species": ["Al", "Al", "Al", "Al", "Al", "Al", "Al", "Al", "Al", "Ru", "Ru", "Ru", "Ru", "Ru", "Ru", "Ru", "Ru", "Ru", "Al", "Al", "Al", "Al", "Al", "Al", "Al", "Al", "Al", "Ga", "As", "As", "As", "As", "As", "Ga", "Ga", "Ga", "Ga", "Ga", "As", "As", "As", "As", "As", "Al", "Al", "Al", "Al", "Al", "As", "As", "As", "As", "As", "Ga", "Ga", "Ga", "Ga", "Ga", "As", "As", "As", "As", "As", "Al", "Al", "Al", "Al", "Al", "As", "As", "As", "As", "As", "Ga", "Ga", "Ga", "Ga", "Ga", "As", "As", "As", "As", "As", "Al", "Al", "Al", "Al", "Al", "As", "As", "As", "As", "As", "Ga", "Ga", "Ga", "Ga", "Ga", "As", "As", "As", "As", "As", "Al", "Al", "Al", "Al", "Al", "Al", "Al", "Al", "Al", "Ru", "Ru", "Ru", "Ru", "Ru", "Ru", "Ru", "Ru", "Ru", "Al", "Al", "Al", "Al", "Al", "Al", "Al", "Al", "Al", "Ru", "Ru", "Ru", "Ru", "Ru", "Ru", "Ru", "Ru", "Ru", "Al", "Al", "Al", "Al", "Al", "Al", "Al", "Al", "Al", "Ru", "Ru", "Ru", "Ru", "Ru", "Ru", "Ru", "Ru", "Ru"], "cartesian_positions_angstrom": [[-4.018, 12.035, -13.708], [-6.683, 6.662, -13.659], [2.659, 5.367, -13.657], [1.301, 9.369, -13.658], [-1.311, 10.687, -13.656], [-2.675, 7.973, -13.62], [-1.347, 4.054, -13.619], [-0.021, 6.649, -13.608], [-4.001, 5.378, -13.609], [-0.688, 1.966, -12.245], [-3.336, 10.06, -12.234], [-4.72, 7.388, -12.141], [0.698, 4.639, -12.138], [2.027, 7.398, -12.125], [-6.048, 4.629, -12.12], [-0.67, 8.664, -12.141], [-3.355, 3.363, -12.14], [-2.012, 6.008, -11.851], [-2.756, 8.165, -10.827], [-1.261, 3.85, -10.819], [4.008, 8.025, -10.808], [0.162, 6.652, -10.743], [-4.184, 5.381, -10.74], [-6.689, 6.637, -10.741], [2.661, 5.39, -10.74], [-2.704, 1.375, -10.707], [-1.32, 10.65, -10.7], [-2.006, 6.015, -9.267], [-3.962, 9.894, -8.749], [-0.052, 2.17, -8.734], [0.001, 10.038, -8.612], [-4.198, 5.935, -8.297], [0.186, 6.114, -8.297], [4.013, 8.038, -7.279], [-4.028, 8.071, -7.073], [0.025, 3.984, -7.064], [-3.961, 3.886, -7.032], [-0.05, 8.161, -7.033], [-6.054, 3.989, -5.712], [2.014, 4.017, -5.638], [2.04, 8.055, -5.711], [-1.971, 4.005, -5.63], [-2.04, 8.04, -5.632], [-2.007, 10.037, -4.256], [-6.022, 6.022, -4.256], [2.007, 6.022, -4.256], [-2.007, 2.007, -4.256], [-2.007, 6.022, -4.256], [0.0, 10.037, -2.844], [-4.015, 6.022, -2.844], [-4.015, 10.037, -2.844], [0.0, 2.007, -2.844], [0.0, 6.022, -2.844], [-4.015, 4.015, -1.422], [-4.015, 8.029, -1.422], [0.0, 0.0, -1.422], [0.0, 4.015, -1.422], [0.0, 8.029, -1.422], [-6.022, 4.015, 0.0], [2.007, 4.015, 0.0], [2.007, 8.029, 0.0], [-2.007, 4.015, 0.0], [-2.007, 8.029, 0.0], [-2.007, 10.037, 1.411], [-6.022, 6.022, 1.411], [2.007, 6.022, 1.411], [-2.007, 2.007, 1.411], [-2.007, 6.022, 1.411], [0.0, 10.037, 2.822], [-4.015, 6.022, 2.822], [-4.015, 10.037, 2.822], [0.0, 2.007, 2.822], [0.0, 6.022, 2.822], [-4.015, 4.015, 4.245], [-4.015, 8.029, 4.245], [0.0, 0.0, 4.245], [0.0, 4.015, 4.245], [0.0, 8.029, 4.245], [-6.028, 3.987, 5.668], [1.997, 4.049, 5.667], [1.992, 7.993, 5.675], [-1.997, 4.029, 5.649], [-1.983, 8.029, 5.66], [-6.034, 6.03, 7.015], [-2.076, 2.006, 7.02], [-1.872, 6.029, 7.074], [-2.022, 10.009, 7.106], [1.98, 6.015, 7.164], [-3.947, 6.036, 8.297], [-0.06, 1.977, 8.36], [-4.029, 2.035, 8.51], [-4.018, 9.962, 8.548], [0.025, 6.026, 8.702], [-3.96, 4.137, 9.79], [3.985, 8.044, 9.823], [-3.981, 7.861, 9.888], [-0.138, 3.836, 9.946], [0.052, 8.168, 10.094], [-6.01, 4.617, 11.062], [-5.987, 7.115, 11.229], [-2.141, 3.97, 11.383], [2.169, 8.082, 11.45], [-2.108, 8.299, 11.442], [-1.866, 5.331, 13.437], [-3.117, 2.748, 13.473], [2.168, 6.666, 13.466], [-3.12, 9.419, 13.483], [-5.879, 4.044, 13.492], [-0.586, 1.284, 13.537], [0.905, 3.958, 13.544], [-0.562, 7.997, 13.537], [-4.652, 6.698, 13.568], [0.15, 5.989, 14.801], [-2.558, 7.345, 14.874], [-1.132, 10.059, 14.851], [-3.87, 4.712, 14.872], [-5.154, 8.728, 14.888], [-3.857, 11.367, 14.88], [-1.146, 3.332, 14.926], [1.446, 8.696, 14.917], [-6.596, 5.995, 14.974], [-1.849, 5.356, 16.367], [-0.547, 8.003, 16.368], [-3.152, 9.372, 16.379], [2.146, 6.689, 16.375], [-3.186, 2.698, 16.384], [-5.86, 3.99, 16.403], [-4.546, 6.691, 16.399], [0.852, 4.041, 16.404], [-0.553, 1.303, 16.416], [-1.176, 10.025, 17.883], [1.471, 8.688, 17.874], [-3.866, 11.362, 17.882], [-2.528, 7.354, 17.862], [0.152, 6.023, 17.874], [-5.192, 8.7, 17.879], [-3.856, 4.679, 17.876], [-1.186, 3.349, 17.873], [-6.543, 6.016, 17.888], [-5.867, 4.011, 19.364], [-3.186, 2.673, 19.369], [-0.522, 1.339, 19.362], [-3.193, 9.364, 19.371], [-0.524, 8.017, 19.376], [2.161, 6.682, 19.372], [-4.534, 6.681, 19.364], [-1.855, 5.353, 19.366], [0.823, 4.012, 19.366], [-1.191, 10.044, 20.852], [1.507, 8.692, 20.852], [-3.856, 11.385, 20.865], [-2.544, 7.356, 20.851], [0.158, 6.004, 20.86], [-5.205, 8.679, 20.865], [-3.869, 4.679, 20.864], [-1.177, 3.343, 20.861], [-6.539, 6.017, 20.89]]}}], "notes_on_the_results": {"notes": ["the search could add or remove atoms at the chemical potentials given, as if from a reservoir, and the interface energy includes what that gained; had the two crystals been their only source, with pure elements left over or the alloy's proportions shifted, the same cells would give 1.25 J/m², or less if those elements reacted in turn", "along (001) this ordered alloy is a stack of pure planes, and the search tried only three of each face's four endings, so which parent compound's layer meets the contact, and a surplus of up to a plane, may come from that limit or from only a slight preference"]}, "run_times": ["structure search with the learned potential PET-MAD, 6 runs (109 to 213 atoms): 313 to 1,032 s each on 16 vCPUs (AMD EPYC, Intel Xeon).", "r²SCAN relaxation in our DFT code, 2 runs (157 to 213 atoms): 199 to 358 s each on 16 vCPUs (AMD EPYC).", "r²SCAN single point in our DFT code (213 atoms): 445 s on 60 vCPUs (Intel Xeon).", "r²SCAN single point in our DFT code (157 atoms): 376 s on 16 vCPUs (Intel Xeon)."]}